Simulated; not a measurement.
{"formula": "Ti4Mn3Ru", "space_group": "P4/mmm", "property": "optical response and colour of a metal", "method": {"name": "r²SCAN", "program": "dft", "known_error": "In our tests on 21 metals, its reflectance near 633 nm missed the measured one by 4 percentage points in the median, but by 19 to 28 in copper, TiN and AuAl₂, and in an earlier test by 38 in VN."}, "notes": ["The spectrum is that of independent particles, without local fields or spin–orbit coupling. The free electrons' damping isn't calculated, but taken as 0.1 eV. The transitions between bands are smeared by 0.1 eV, and their lifetimes, which would smooth peaks and dips, are left out.", "A reflectance is a flat surface's at normal incidence, and the colour is that of its mirror reflection in daylight. They and ε are means over polarisations. The film is free-standing and has that mean ε, and the sunlight is AM1.5G. The sphere is far smaller than the wavelength, and a value for a range is a mean over photon energy. The dip is the lowest clear local minimum from 390 to 750 nm, and its place is only rough.", "These are the figures of the magnetic order that is given, and can change much with that order. The plasma energy and colour can be far off if the moments are false.", "The lowest plasmon is taken as the first energy at which ε₁ rises through zero with an ε₂ under 2, or under 5 if that zero is sharp. The strongest peak of energy loss can lie far higher. Over 8 eV ε₁ often grazes zero, so the plasmon can be many eV wide, and another zero could have counted. Its energy hasn't been tested against measurement.", "The remaining notes are on the crystal's structure and ground state.", "r²SCAN can give a metal moments that are too large, or that the real one lacks, and can choose the wrong order."], "values": {"unscreened_plasma_energy_of_free_electrons_eV": 4.24, "least_unscreened_plasma_energy_over_polarisations_eV": 2.91, "polarisation_of_plasmon_and_onset": "across c", "lowest_plasmon_eV": 10.14, "interband_onset_eV": null, "reflectance_percent": {"450 nm": 50, "550 nm": 50, "633 nm": 51, "650 nm": 51}, "permittivity_at_633_nm": {"ε1": 6.1, "ε2": 21}, "dip_in_reflectance": {"wavelength_nm": 530, "reflectance_percent": 49}, "interband_ε2": {"0.5 eV": 61, "0.75 eV": 43, "1 eV": 32, "1.25 eV": 29, "1.5 eV": 24, "2 eV": 21, "3 eV": 22, "5 eV": 12}, "colour_CIELAB": {"L*": 76, "a*": 1, "b*": 0, "C*": 1}, "sunlight_absorbed_by_an_opaque_piece_percent": 43, "daylight_through_a_10_nm_film_percent": 22, "width_of_hyperbolic_range_eV": 0.0, "absorption_of_a_small_sphere_in_water_um2_per_um3": {"400 to 700 nm": 10, "700 to 1350 nm": 5.3}, "mean_interband_ε2_from_800_to_2500_nm": 36}, "structure": {"cell": {"a": 3.038, "c": 12.112}, "sites": [["Ti", "2g", 0, 0, 0.1303], ["Ti", "2g", 0, 0, 0.3731], ["Mn", "1c", 0.5, 0.5, 0], ["Mn", "2h", 0.5, 0.5, 0.248], ["Ru", "1d", 0.5, 0.5, 0.5]], "relaxed_in": "r²SCAN", "starting_structure": "a guess, made by putting other elements into another crystal's structure, and relaxing or resizing it with learned potentials"}, "ground_state": {"method": "r²SCAN", "program": "dft", "energy_above_hull_meV_per_atom": 0, "magnetic_order": "ferrimagnetic"}, "notes_on_the_results": {"notes": ["The free electrons' plasma energy is 4.24 eV (4.8 across c and 2.9 along c). The plasmon is given for light polarised across c, where the crystal conducts best. That polarisation's ε₁ first rises through zero at 1.09 eV, but with an ε₂ of 27 that is too damped to count as a plasmon. The lowest zero that is sharp, or has little loss, is the plasmon at 10.14 eV.", "Up to 8 eV, the mean ε₂ of the transitions between bands has a local peak of 25 at 3.4 eV. For light polarised across c, the ε₂ of the transitions between bands is already over 1 at 0.3 eV, the lowest energy that is looked at, so no onset is given. A clear window, in which it stays under 1 just above the plasmon, is looked for only where the plasmon lies under 5 eV.", "At 633 nm, depending on the polarisation, it reflects 52% across c and 48% along c, a contrast of 3 points by the unrounded values.", "The absorption of a small sphere of it in water has no strong, clear peak between 0.5 and 5 eV, but rises to 36 μm² per μm³ by 5 eV. The sphere's plasmon needs ε₁ near −3.5 and a small ε₂.", "From 1.09 eV to 1.64 eV, ε₁ is negative for one polarisation and positive for another, and that is the widest of several such stretches. But to count as hyperbolic it has to be larger in size than ε₂ in both, and no such range is 0.05 eV wide. Within that stretch it comes nearest at 1.53 eV, where ε is 3.4 + 26i across c and −3.0 + 22i along c."]}, "run_times": {"this_property": ["r²SCAN single point with independent-particle optics (8 atoms, 768 k-points, 192-point k-mesh for the optics, 133 bands, k·p interpolation between the k-points, spin-polarised): 2.2 min on 4 vCPUs (AMD EPYC)."]}}